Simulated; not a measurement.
{"formula": "RbCoFeF6", "space_group": "P-1", "property": "magnetic ordering temperature, exchange couplings and magnons", "method": {"name": "r²SCAN+U (U = 2.3 eV on Co and 2.5 eV on Fe) fit to collinear orders' energies, with a classical Monte Carlo", "program": "The DFT code and UppASD 6.0.2", "known_error": "On oxides and fluorides with a U it was mostly too low, and came within a quarter of the measured ordering temperature for 7 of 9 in our first test but only 1 of 11 in a second, where it gave 0.1 to 2 times the measured one, and it was far too high for a ferromagnetic iodide."}, "notes": ["These values belong to the calculated collinear order, which may well not be the real one, and another order would have others.", "The couplings are from the energies of collinear orders, with the relaxed crystal held. 25 runs were made, in cells of up to 36 atoms. The k-meshes have 18 to 36 points.", "The model leaves out anisotropy, which can hold a collinear order against a small gain.", "The Curie–Weiss temperature is much rougher than an ordering temperature, and can have the wrong sign where couplings compete.", "A coupling's neighbours are the number of such pairs that an atom of its first site has, on average.", "With a U the couplings and magnons may still be too strong. Classical spins order too low, which can hide that in the temperature.", "An element's sites are numbered as they come in the structure.", "The remaining notes are on the crystal's structure and ground state.", "The crystal's structure is within 0.1 Å of space group C2/m.", "In our tests on five chlorides and bromides, the gap in r²SCAN with a U was up to 1.5 eV too narrow. We have tested no fluoride, whose gap may be several eV too narrow.", "r²SCAN+U can choose the wrong magnetic order, or give one to a crystal that really has none.", "With a U, an order of the d orbitals can distort a crystal far more than it really does."], "values": {"curie_temperature_K": null, "mean_field_temperature_K": null, "curie_weiss_temperature_K": -226, "model_keeps_the_order": false, "magnon_bandwidth_meV": null, "mean_spins_with_what_they_induce_μB": {"Co1": 3.0, "Co2": 3.0, "Fe2": 5.0, "Fe1": 5.0}, "chief_couplings": [{"pair": "Co1–Co2", "distance_Å": 3.62, "neighbours": 2, "spins": "opposed", "J_meV": -1.3}, {"pair": "Co2–Fe2", "distance_Å": 3.68, "neighbours": 2, "spins": "opposed", "J_meV": -8.9}, {"pair": "Co2–Fe2", "distance_Å": 6.31, "neighbours": 2, "spins": "opposed", "J_meV": -0.2}, {"pair": "Co1–Fe2", "distance_Å": 3.68, "neighbours": 2, "spins": "parallel", "J_meV": -8.2}, {"pair": "Co1–Fe2", "distance_Å": 6.3, "neighbours": 2, "spins": "parallel", "J_meV": -0.15}, {"pair": "Co1–Fe2", "distance_Å": 6.4, "neighbours": 2, "spins": "parallel", "J_meV": -0.13}, {"pair": "Co1–Fe1", "distance_Å": 3.68, "neighbours": 2, "spins": "opposed", "J_meV": -9.1}, {"pair": "Co1–Fe1", "distance_Å": 6.31, "neighbours": 2, "spins": "opposed", "J_meV": -0.13}, {"pair": "Co1–Fe1", "distance_Å": 6.4, "neighbours": 2, "spins": "opposed", "J_meV": -0.17}, {"pair": "Co2–Fe1", "distance_Å": 3.69, "neighbours": 2, "spins": "parallel", "J_meV": -8.4}, {"pair": "Co2–Fe1", "distance_Å": 6.31, "neighbours": 2, "spins": "parallel", "J_meV": -0.18}, {"pair": "Co2–Fe1", "distance_Å": 6.39, "neighbours": 2, "spins": "parallel", "J_meV": -0.18}, {"pair": "Fe2–Fe1", "distance_Å": 3.7, "neighbours": 2, "spins": "opposed", "J_meV": -17.5}, {"pair": "Fe2–Fe1", "distance_Å": 6.37, "neighbours": 2, "spins": "opposed", "J_meV": -0.22}, {"pair": "Fe2–Fe1", "distance_Å": 6.37, "neighbours": 2, "spins": "opposed", "J_meV": -0.18}]}, "structure": {"cell": {"a": 7.242, "b": 7.356, "c": 7.365, "alpha": 90.67, "beta": 119.38, "gamma": 119.47}, "sites": [["Rb", "2i", 0.2406, 0.6385, 0.345], ["Co", "1a", 0, 0, 0], ["Co", "1d", 0.5, 0, 0], ["Fe", "1b", 0, 0, 0.5], ["Fe", "1e", 0.5, 0.5, 0], ["F", "2i", 0.1408, 0.0727, 0.3279], ["F", "2i", 0.2409, 0.9265, 0.6689], ["F", "2i", 0.2422, 0.9146, 0.0697], ["F", "2i", 0.25, 0.3109, 0.6894], ["F", "2i", 0.2599, 0.3316, 0.0744], ["F", "2i", 0.3587, 0.6714, 0.9266]], "relaxed_in": "r²SCAN+U (U = 2.3 eV on Co and 2.5 eV on Fe)", "starting_structure": "a calculated one from the Alexandria database"}, "ground_state": {"method": "r²SCAN+U", "program": "dft", "energy_above_hull_meV_per_atom": 12, "magnetic_order": "ferrimagnetic"}, "notes_on_the_results": {"notes": ["They are fitted to E = −Σ J e·e over pairs of unit vectors, so a positive J favours parallel spins. There are 16 couplings, out to 6.4 Å, which take in those of longer bonds. Of the couplings, 1 is too small to tell from none, and taken as none. The fit has no separate term for 2 bonds within that reach, the shortest at 6.41 Å, so their couplings are either missing or taken in by others. The fit misses the energies by 0.07 meV per spin, where those energies span 38 meV per spin.", "All of one atom's couplings add up to: Co1 +4.60, Co2 +3.27, Fe2 +37.0, Fe1 +37.2 meV. In such a sum each counts as positive where it favours this order. In the model, parallel spins lie 38 meV per spin above this order, with the structure held.", "Cooled in UppASD, the model ends in a spiral or canted state, 2.5 meV per spin below this order. That gain is 19.6% of the cooled state's energy. In that state the Co1–Fe2 pairs at 3.68 Å that are parallel in this order have a mean cosine of −0.38, and the Co2–Fe1 pairs at 3.69 Å that are parallel in this order have a mean cosine of −0.44.", "In a classical Monte Carlo (UppASD) the cooled state orders at 19 K, against 139 K in mean field. Since that state isn't the collinear order that was calculated, neither of its temperatures is given as a value.", "With the same couplings, quantum spins that all had one S would have mean-field and Curie–Weiss temperatures (S + 1)/S times as large as these classical ones. But the model's moments differ in size, and if the real spins do too, no such factor holds.", "The remaining notes are on the crystal's structure and ground state.", "The crystal's relaxation began in space group Imma with 18 atoms in the primitive cell, and didn't keep that symmetry.", "Its opposed Co and Fe moments are equal, as in an antiferromagnet, and it counts as ferrimagnetic only because no symmetry relates their sites."]}, "run_times": {"this_property": ["r²SCAN+U single point, 25 runs (spin-polarised): from 8 s (18 atoms, 36 k-points) to 76 s (36 atoms, 18 k-points) on 16 vCPUs, summing to 13 min.", "UppASD, classical Heisenberg Monte Carlo temperature scan with the model's ground state (4 spins and 30 couplings per cell, supercells of some thousands of spins): 27 s on 16 vCPUs (AMD EPYC).", "Together these used 3.6 vCPU-hours."]}}